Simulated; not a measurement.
{"material": "amorphous Hf₅₈Si₂₅Nb₁₇ oxide", "nominal_atomic_percent": {"Hf": 18.8, "Nb": 5.51, "O": 67.59, "Si": 8.1}, "how_its_cells_were_made": "The learned potential PET-MAD-S 1.6 cooled 6 melts of about 101 atoms (starting temperature 4000 to 4500 K) at 88 to 98 K/ps, with its pressure corrected to DFT's, to 45% of their starting temperature, and then to 300 K in a few ps. VASP, in r²SCAN+rVV10 without spin, then relaxed each glass's atoms and volume at 0 K. Springs kept the hot anions from pairing. So fast a quench leaves more disorder than a real glass has, and the composition may really crystallise or unmix.", "cell": "Number 4 of 6. One cell's values scatter about the glass's.", "atoms_in_the_cell": {"Hf": 19, "Nb": 6, "O": 69, "Si": 8}, "structure": {"method": "A learned potential's quench, last relaxed in r²SCAN+rVV10 by our DFT code.", "cubic_cell_side_angstrom": 10.926, "positions_angstrom": {"Hf": [[4.07, 3.85, 10.13], [3.25, 3.42, 6.94], [6.46, 3.41, 7.9], [7.18, 3.94, 3.54], [6.0, 9.52, 7.44], [2.73, 8.14, 2.61], [9.58, 8.36, 8.55], [5.48, 1.28, 4.87], [5.75, 9.45, 2.42], [8.89, 0.56, 3.74], [7.34, 4.98, 0.42], [5.34, 2.03, 1.51], [8.89, 5.75, 6.34], [5.39, 7.09, 4.53], [9.84, 5.82, 3.07], [0.18, 8.99, 5.22], [0.11, 3.39, 4.77], [3.83, 4.39, 3.22], [3.86, 0.71, 9.07]], "Nb": [[0.9, 10.53, 1.85], [4.86, 7.53, 10.56], [0.91, 2.24, 9.7], [8.03, 8.51, 4.66], [2.38, 8.7, 8.28], [2.09, 6.19, 5.44]], "O": [[1.68, 7.86, 6.41], [10.12, 1.86, 10.57], [10.18, 1.72, 4.62], [3.32, 4.47, 5.18], [2.37, 3.39, 8.97], [4.51, 4.87, 8.0], [7.34, 10.1, 3.62], [9.0, 0.69, 1.77], [0.55, 9.12, 8.46], [6.52, 6.73, 0.01], [4.18, 6.76, 6.17], [3.76, 9.84, 7.59], [1.98, 3.55, 3.05], [5.69, 5.27, 3.73], [0.65, 6.22, 10.11], [10.07, 3.89, 6.56], [0.9, 1.47, 2.0], [1.8, 5.09, 6.87], [9.69, 7.8, 6.39], [9.55, 7.71, 3.8], [5.28, 0.45, 2.77], [6.63, 1.12, 0.36], [4.06, 1.8, 10.86], [1.33, 8.37, 1.0], [7.36, 5.03, 7.27], [3.32, 6.37, 3.6], [10.57, 3.94, 8.99], [1.93, 0.72, 9.82], [7.5, 6.63, 5.21], [1.67, 2.44, 5.69], [9.86, 7.99, 10.52], [4.69, 2.47, 8.56], [10.81, 10.11, 3.32], [7.44, 1.96, 4.17], [9.61, 6.29, 8.34], [9.19, 10.0, 5.24], [4.38, 8.74, 3.78], [6.17, 4.01, 9.92], [1.35, 7.91, 4.0], [2.89, 1.31, 7.35], [9.11, 5.11, 10.64], [5.13, 2.87, 3.48], [4.28, 3.95, 1.25], [1.28, 3.43, 0.38], [10.77, 10.4, 0.28], [8.41, 10.66, 10.18], [6.77, 7.85, 3.17], [8.92, 4.53, 4.55], [6.16, 0.25, 6.42], [3.98, 5.96, 10.46], [6.24, 9.43, 0.41], [6.29, 8.59, 5.71], [6.94, 3.35, 1.64], [7.79, 9.02, 8.14], [0.42, 5.54, 4.63], [5.78, 10.74, 9.19], [2.86, 6.89, 8.38], [2.65, 10.14, 2.27], [3.4, 8.91, 9.92], [5.34, 2.92, 6.19], [1.24, 10.58, 5.82], [8.28, 2.56, 8.07], [8.05, 5.45, 2.3], [10.52, 3.75, 2.64], [5.36, 7.52, 8.45], [10.89, 6.38, 1.59], [10.92, 1.77, 8.02], [3.55, 0.8, 4.92], [4.41, 7.96, 1.42]], "Si": [[0.22, 7.35, 0.34], [0.91, 3.1, 1.91], [6.8, 10.7, 10.48], [9.49, 0.5, 0.24], [4.31, 6.47, 7.77], [2.26, 0.89, 5.88], [9.83, 2.95, 7.86], [10.26, 5.42, 9.57]]}}, "density": {"method": "The volume that VASP's r²SCAN+rVV10 gave after the learned potential's quench.", "known_error": "It was 4% from the measured density (root mean square) in 45 oxide glasses and dense films.", "g_per_cm3": 6.72}, "thermal_conductivity": {"method": "Calculated by the harmonic theory of Allen and Feldman, in r²SCAN+rVV10 without spin, by our plane-wave PAW DFT code. That relaxed the cell's atoms again at its volume, to 0.003 eV/Å, and found its force constants by perturbation theory, at 500 eV and Γ. They were interpolated to 4×4×4 wavevectors, with the long-ranged forces of the Born charges. A mode's diffusivity sums its couplings to the others by the heat flux, and we gave that sum's delta function a Gaussian's standard deviation of 1.2 meV, which is four spacings of the lower half of the modes. The modes have Bose–Einstein statistics, and the structure is frozen at every temperature. Anharmonicity, the long free paths of sound waves, any electrons' heat and a film's interfaces are left out.", "known_error": "It usually reads low, and it failed its check on films. For about 55 bulk oxide glasses at room temperature, it gave a median 0.8 of the measured value, and 0.65 to 1.1 for eight in ten. About a quarter of those were measured as diffusivities, which we multiplied by our own heat capacities. For 19 oxide and nitride films the median was 0.8 too, but that range was 0.5 to 1.6, and it predicted the changes between one laboratory's films no better than assuming none. In–Zn and In–Ga–Zn oxides read 0.45 to 0.75, and no oxide of Hf or Zr could be checked. Other temperatures are nearly unchecked, and the cold values can be much lower still, as Si₃N₄'s was at 100 K.", "at_300_k_w_per_m_k": 0.724, "along_x_y_and_z_at_300_k_w_per_m_k": [0.721, 0.732, 0.72], "by_temperature_w_per_m_k": {"100 K": 0.364, "150 K": 0.497, "200 K": 0.596, "250 K": 0.67, "300 K": 0.724, "400 K": 0.795, "500 K": 0.836, "600 K": 0.862}}, "dielectric_response": {"method": "Perturbation theory in r²SCAN+rVV10 by our DFT code, on a shifted 2×2×2 mesh, with the ions' part from the harmonic modes at Γ. One soft mode can dominate that part in a cell.", "known_error": "These weren't themselves checked against measurements. In 356 oxide cells both constants were a median 2% above those of a method in VASP, whose static constant erred by about 25% against measured oxides. That one was 1.6 to 1.8 times too high for five of nine films with much La or Zr, and only 0.4 to 0.6 of the four highest measured constants, those of Nb₂O₅, SrTa₂O₆, LaLuO₃ and a bismuth borate.", "electronic_dielectric_constant": 3.92, "static_dielectric_constant": 15.9, "mean_born_charges_e": {"Hf": 5.01, "Nb": 5.48, "O": -2.28, "Si": 3.67}}, "run_times": ["r²SCAN+rVV10 relaxation, perturbation theory with a field and Allen–Feldman sums in our DFT code (102 atoms): 706 s on 16 vCPUs (AMD EPYC)."]}